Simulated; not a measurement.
{"material": "amorphous Sb₅₁Ge₁₇Se₂₆Te₆", "family": "infrared chalcogenide glasses", "design": {"base": "Sb", "second": "Se", "second_percent": 26, "third": "Te", "third_percent": 6, "fourth": "Ge", "fourth_percent": 17}, "nominal_atomic_percent": {"Ge": 17.0, "Sb": 51.0, "Se": 26.0, "Te": 6.0}, "method": "One cell of this glass, which learned potentials quenched from the melt and DFT then relaxed. One cell's values scatter about the glass's. The melts were cooled under a load, which was chosen to bring six trial glasses near their measured densities. So fast a quench leaves more disorder than a real glass has, and the composition may really crystallise or unmix. VASP then calculated the cells in r²SCAN+rVV10 at one k-point, without spin. A cell counts as relaxed if no force is over 0.15 eV/Å. A learned potential proposes how the ions follow a strain or a field, and directions in which it slides are pinned. That can leave one cell's modulus a fifth too high. The moduli are Voigt's averages, an upper bound. Neighbours are counted within 0.4 Å of the sum of their covalent radii but not across four-membered rings, and their means are over the atoms. The mean bond length averages each kind of bond's median. The formation energy is from the elements' crystals and molecules, whose runs had their own cutoff and k-meshes, with no correction. The electrons' responses are plain r²SCAN's. The spectrum is of independent electrons on a finer mesh, with the empty bands raised by HSE06's shift. Tauc's line is fitted where α is 100,000 to 400,000 per cm. The index is at 1550 nm, from that spectrum alone. The index leaves out the defects' absorption, below the Tauc gap or under 0.25 eV in r²SCAN. A nearly gapless cell's index can be a fifth from the others'.", "check_against_measurements": {"summary": "Against measurements on chalcogenide films and glasses, this method's mean error, and its root-mean-square error in a change, were: density 3% low and 4% (32 cases, and 1 with no value); Young's modulus 14% low and 20% (32 cases); index 7% high and 11% (18 cases); dielectric constant κ 4% high and 24% (8 cases, and 2 with no value); Tauc gap 22% low and 29% (27 cases). Over amorphous materials of all sorts, they were 1% high and 2% for 50 bond lengths, and 1% high and 13% for 53 coordination numbers. Between like materials the Tauc gap did no better than predicting no change. There were too few cases to judge dielectric constant κ. No formation energy or thermal conductivity was compared.", "properties": {"density": {"bar": "met", "least_change_taken_as_resolved": "10%"}, "Young's modulus": {"bar": "missed, with an error in a change of 20%, against a bar of 13% and 44% for predicting no change", "least_change_taken_as_resolved": "22%"}, "refractive index": {"bar": "missed, with an error in a change of 11%, against a bar of 3.5% and 22% for predicting no change", "least_change_taken_as_resolved": "13%"}, "mean bond length": {"bar": "missed, with an error in a change of 2.7% among films, against a bar of 2% and 22% for predicting no change", "least_change_taken_as_resolved": "4%"}, "mean coordination number": {"bar": "missed, with an error in a change of 13% (15% among films), against a bar of 10% and 69% for predicting no change", "least_change_taken_as_resolved": "17%"}}, "failed": {"Tauc gap, between like materials": "an error in a change of 29%, against a bar of 9% and 24% for predicting no change"}}, "atoms_in_the_cell": {"Ge": 17, "Sb": 52, "Se": 26, "Te": 6}, "density_g_per_cm3": 5.713, "youngs_modulus_gpa": 33.725, "mean_coordination": 3.05, "mean_bond_length_angstrom": 2.743, "formation_energy_ev_per_atom": 0.004, "bulk_modulus_gpa": 24.123, "shear_modulus_gpa": 13.309, "failures": [], "structure_from_the_learned_potential": {"cubic_cell_side_angstrom": 14.399, "positions_angstrom": {"Ge": [[8.296, 13.151, 14.217], [13.276, 14.038, 1.979], [7.408, 12.903, 10.318], [8.066, 4.004, 9.061], [3.034, 6.61, 8.597], [10.555, 13.957, 0.417], [5.061, 1.695, 1.47], [9.124, 7.173, 7.145], [13.06, 13.814, 13.871], [11.207, 2.389, 10.075], [9.189, 12.958, 6.272], [10.745, 7.707, 3.919], [5.616, 13.433, 8.764], [10.268, 10.296, 8.414], [12.694, 1.782, 13.283], [0.96, 6.602, 14.199], [4.677, 2.847, 8.316]], "Sb": [[11.64, 12.949, 11.525], [8.191, 3.358, 13.3], [6.843, 13.663, 1.984], [4.18, 10.338, 4.089], [13.259, 0.056, 5.621], [4.716, 0.368, 13.021], [0.692, 3.883, 7.239], [4.751, 11.081, 7.773], [12.778, 10.444, 2.63], [10.945, 10.904, 5.859], [4.985, 8.056, 5.765], [9.34, 2.076, 1.272], [9.73, 12.923, 9.021], [8.761, 2.72, 5.649], [6.003, 9.399, 2.091], [1.428, 8.132, 11.904], [0.999, 12.482, 10.081], [6.254, 6.747, 3.511], [7.962, 11.229, 3.263], [1.682, 11.079, 14.395], [2.367, 1.137, 1.073], [2.531, 6.786, 4.788], [1.564, 5.643, 10.522], [12.933, 7.935, 5.525], [14.303, 5.388, 4.82], [12.855, 2.077, 3.151], [4.26, 7.428, 12.274], [12.344, 8.914, 9.463], [11.613, 6.331, 7.516], [7.467, 0.338, 12.26], [6.002, 0.921, 6.88], [7.963, 10.547, 13.757], [6.676, 10.482, 11.176], [2.916, 12.827, 2.071], [1.236, 13.46, 12.853], [1.756, 9.045, 3.139], [2.756, 10.125, 9.738], [7.652, 3.858, 3.186], [3.637, 4.495, 12.31], [11.51, 6.364, 0.604], [11.883, 3.396, 0.812], [11.271, 8.227, 12.098], [0.132, 2.183, 11.432], [5.061, 12.303, 0.156], [1.239, 2.864, 3.138], [3.916, 0.011, 5.09], [1.479, 1.522, 5.656], [13.318, 4.519, 10.128], [11.366, 4.139, 5.358], [3.859, 5.326, 2.611], [3.63, 14.002, 10.411], [8.622, 7.095, 11.664]], "Se": [[9.095, 1.822, 8.807], [13.499, 10.497, 0.188], [8.726, 8.329, 5.07], [8.335, 8.834, 8.669], [1.807, 8.272, 7.465], [11.248, 12.779, 2.558], [1.629, 4.269, 13.993], [4.222, 11.162, 11.739], [5.248, 2.755, 3.764], [13.953, 6.646, 1.762], [4.972, 7.472, 9.705], [9.722, 5.138, 10.305], [13.052, 0.522, 9.976], [2.778, 1.935, 9.384], [6.015, 3.59, 10.208], [7.534, 5.333, 7.094], [13.319, 10.946, 11.044], [12.633, 5.746, 12.318], [8.708, 5.956, 14.038], [3.772, 4.807, 7.052], [10.509, 1.498, 12.288], [10.325, 5.554, 2.942], [7.016, 12.089, 5.584], [10.591, 9.016, 1.909], [9.799, 0.397, 4.818], [9.926, 10.689, 12.004]], "Te": [[12.555, 2.442, 7.296], [12.999, 12.205, 7.353], [3.148, 7.679, 1.036], [5.679, 4.024, 0.208], [0.365, 12.707, 3.716], [2.564, 12.419, 6.626]]}}, "structure_relaxed_by_dft": {"cubic_cell_side_angstrom": 14.452, "positions_angstrom": {"Ge": [[8.331, 13.397, 14.263], [13.312, 14.129, 1.912], [7.496, 12.923, 10.322], [8.205, 4.072, 9.181], [3.09, 6.586, 8.638], [10.61, 14.183, 0.409], [5.102, 1.672, 1.401], [9.096, 7.267, 7.236], [13.232, 13.852, 13.826], [11.338, 2.464, 10.098], [9.174, 12.988, 6.303], [10.68, 7.774, 3.929], [5.671, 13.455, 8.775], [10.322, 10.367, 8.417], [12.868, 1.847, 13.324], [0.486, 6.373, 13.873], [4.798, 2.871, 8.347]], "Sb": [[11.717, 13.116, 11.581], [8.159, 3.578, 13.373], [6.812, 13.69, 2.031], [4.4, 10.28, 4.063], [13.527, 14.383, 5.571], [4.873, 0.412, 13.017], [0.438, 3.898, 7.284], [4.763, 11.047, 7.846], [12.772, 10.409, 2.599], [10.952, 10.979, 5.827], [4.878, 8.05, 5.902], [9.385, 2.213, 1.249], [9.829, 13.007, 9.0], [8.825, 2.659, 5.659], [6.081, 9.02, 2.083], [1.597, 8.232, 12.088], [0.977, 12.533, 10.174], [6.197, 6.593, 3.758], [7.927, 11.153, 3.176], [1.63, 10.994, 0.047], [2.37, 1.216, 1.198], [2.408, 6.795, 4.882], [1.571, 5.771, 10.592], [12.876, 8.051, 5.557], [14.191, 5.483, 4.898], [12.897, 2.113, 3.261], [4.381, 7.361, 12.361], [12.308, 8.827, 9.403], [11.593, 6.479, 7.612], [7.586, 0.418, 12.172], [6.049, 0.854, 6.908], [7.788, 10.815, 13.877], [6.737, 10.516, 11.243], [2.886, 12.905, 2.083], [1.342, 13.367, 12.919], [1.834, 9.089, 3.187], [2.746, 10.167, 9.826], [7.604, 3.81, 3.245], [3.607, 4.458, 12.288], [11.607, 6.383, 0.579], [12.007, 3.434, 0.868], [11.177, 8.512, 12.101], [0.169, 2.321, 11.389], [5.083, 12.391, 0.122], [1.325, 2.736, 3.425], [4.04, 14.202, 4.99], [1.713, 1.256, 5.927], [13.52, 4.637, 9.819], [11.294, 4.161, 5.213], [3.76, 5.315, 2.732], [3.71, 14.087, 10.452], [8.584, 7.21, 11.624]], "Se": [[9.176, 1.866, 8.923], [13.487, 10.589, 0.129], [8.71, 8.44, 5.173], [8.306, 9.004, 8.69], [1.817, 8.28, 7.569], [11.312, 12.813, 2.5], [1.65, 4.206, 14.019], [4.26, 11.139, 11.814], [5.307, 2.565, 3.772], [14.039, 6.656, 1.662], [5.002, 7.503, 9.785], [9.861, 5.24, 10.444], [13.158, 0.586, 9.974], [2.903, 1.934, 9.445], [6.124, 3.604, 10.267], [7.55, 5.404, 7.238], [13.28, 11.139, 11.022], [12.884, 5.822, 12.6], [8.627, 6.121, 14.053], [3.769, 4.794, 7.097], [10.656, 1.631, 12.381], [10.218, 5.64, 2.972], [7.063, 12.052, 5.537], [10.513, 9.079, 1.916], [9.76, 0.345, 4.779], [9.935, 10.856, 12.1]], "Te": [[12.485, 2.343, 7.144], [13.08, 12.209, 7.326], [3.102, 7.633, 1.152], [5.615, 4.085, 0.223], [0.357, 12.599, 3.554], [2.619, 12.227, 6.509]]}}, "run_times": ["melt and quench on a learned NEP in LAMMPS, and an anneal on PET-MAD-S 1.6, 6 runs (99 to 101 atoms): 1,233 to 1,416 s each on 4 vCPUs (AMD EPYC).", "r²SCAN+rVV10 relaxation in VASP, 6 runs (99 to 101 atoms): 552 to 1,333 s each on 16 vCPUs (AMD EPYC, Intel Xeon).", "a step, with no result, 4 runs: 94 to 6,841 s each on 16 vCPUs (AMD EPYC, Intel Xeon).", "r²SCAN+rVV10 elastic constants in VASP, 6 runs (99 to 101 atoms): 1,160 to 2,805 s each on 16 vCPUs (AMD EPYC, Intel Xeon).", "HSE06 levels in VASP, 4 runs (99 to 101 atoms): 153 to 197 s each on 16 vCPUs (AMD EPYC, Intel Xeon).", "r²SCAN optical spectrum in VASP, 4 runs (99 to 101 atoms): 398 to 547 s each on 16 vCPUs (AMD EPYC, Intel Xeon)."]}